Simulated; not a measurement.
{"formula": "ScPd2Cu3", "space_group": "C2/c", "property": "electric field gradients and quadrupole couplings", "method": {"name": "r²SCAN", "program": "our DFT code", "known_error": "In our tests on 74 crystals, 83 quadrupole couplings of various elements lay typically 10% from the measured ones, and within 25% four times in five, though small ones can be far off."}, "notes": ["The gradients are for atoms at rest. Vzz is the tensor's principal value of largest size. A coupling is the size of eQVzz/h, for the isotope's tabulated quadrupole moment Q (Stone, IAEA, INDC(NDS)-0833, 2021). A site's number counts its element's sites in the structure's order.", "The gradient at Pd is what is left of large parts that cancel. In our repeats of gradients over 0.3 × 10²¹ V/m² that passed our other checks, our DFT code's and VASP's sizes differed by over a quarter at 3 of 36 sites of Pd and 12 of 55 of Pt."], "caution": "Some of these results are doubtful; see the notes after them.", "structure": {"cell": {"a": 5.329, "b": 8.1, "c": 7.909, "beta": 98.96}, "sites": [["Sc", "4e", 0, 0.1334, 0.25], ["Pd", "8f", 0.1543, 0.1407, 0.6121], ["Cu", "4e", 0, 0.5812, 0.25], ["Cu", "8f", 0.1572, 0.3832, 0.0494]], "relaxed_in": "r²SCAN", "starting_structure": "a calculated one from the Alexandria database"}, "values": {"sites": {"Sc": {"Vzz_1e21_V_per_m2": -1.3, "asymmetry": 0.86, "isotope": "45Sc", "quadrupole_coupling_size_MHz": 6.89, "highest_NQR_line_MHz": 1.36}, "Pd": {"Vzz_1e21_V_per_m2": 8.5, "asymmetry": 0.81, "isotope": "105Pd", "quadrupole_coupling_size_MHz": 136, "highest_NQR_line_MHz": 37.0}, "Cu1": {"Vzz_1e21_V_per_m2": 5.41, "asymmetry": 0.29, "Vzz_axis": "at 83° to its shortest bond (to Cu)", "isotope": "63Cu", "quadrupole_coupling_size_MHz": 28.8, "highest_NQR_line_MHz": 14.6}, "Cu2": {"Vzz_1e21_V_per_m2": -1.01, "asymmetry": 0.93, "Vzz_axis": "at 59° to its shortest bond (to Cu)", "isotope": "63Cu", "quadrupole_coupling_size_MHz": 5.36, "highest_NQR_line_MHz": 3.04}}}, "ground_state": {"method": "r²SCAN", "program": "our DFT code", "energy_above_hull_meV_per_atom": 101, "magnetic_order": "none"}, "notes_on_the_results": {"notes": ["By Löwdin's projections, Cu1's d orbitals hold 9.77 electrons, and dxy + dx²−y² − (dxz + dyz)/2 − dz² is +0.03, with z along the axis of Vzz; Cu2's d orbitals hold 9.77 electrons, and dxy + dx²−y² − (dxz + dyz)/2 − dz² is 0.00, with z along the axis of Vzz. These counts move charge from anions to cations, so they compare only between sites with like neighbours, and to about 0.03 electron. A positive imbalance makes Vzz more positive, but uneven p orbitals, which aren't counted, often outweigh it.", "At Sc and Pd, a coarser mesh of k-points may change the gradient by up to a quarter, or by 0.04 × 10²¹ V/m² where it is small.", "Where the asymmetry is near 1, Vzz's sign and axis say little."]}, "run_times": {"this_property": ["Our DFT code, r²SCAN single point with electric field gradients, 2 runs (12 atoms): 10 s (600 k-points) and 52 s (1,152 k-points) on 16 vCPUs.", "Our DFT code, r²SCAN single point (12 atoms, 600 k-points): 19 s on 16 vCPUs (AMD EPYC).", "Together these used 22 vCPU-minutes."]}}